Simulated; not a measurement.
{"formula": "CaCO3·6H2O", "space_group": "C2/c", "property": "refractive index and optical absorption", "method": {"name": "r²SCAN+rVV10 by independent particles, moved to HSE06's gap, without excitons, local fields, phonons or spin–orbit coupling", "program": "dft", "known_error": "In our tests on three crystals of molecules or rare-gas atoms the refractive index was 6 to 9% too high, partly because their relaxed cells are denser than the measured ones."}, "notes": ["The onsets rest on HSE06's gap, which is too narrow in such crystals, and leave out excitons, which lower a real edge and so take back much of that error, or reverse it. In our two tests, that gap lay 0.3 and 0.4 eV above the measured edge of absorption.", "The remaining notes are on the crystal's structure and ground state.", "In a crystal of molecules, the gap in r²SCAN+rVV10 was typically 35 to 45% narrower than by G₀W₀ in our tests."], "values": {"refractive_index_at_long_wavelengths": 1.53, "electronic_permittivity": 2.34, "refractive_index_at_589_nm": 1.54, "refractive_index_at_589_nm_by_polarisation": {"at 36° from a": 1.48, "along b": 1.56, "at 15° from c": 1.58}, "birefringence_at_long_wavelengths": 0.092, "birefringence_at_589_nm": 0.096, "abbe_number": 78, "onset_of_direct_absorption_at_1_per_μm_eV": 8.17, "onset_above_band_gap_eV": 1.16, "onset_of_direct_absorption_at_10_per_μm_eV": 8.55, "direct_absorption_at_589_nm_per_μm": 0, "efficiency_of_an_ideal_solar_cell_0.5_μm_thick_by_direct_absorption_percent": 0.0}, "measured": ["Measured: refractive index 1.545 (ikaite, at 589 nm, greatest principal value, approximate).", "Measured: refractive index 1.535 (monoclinic, at 589 nm, middle principal value).", "Measured: refractive index 1.46 (monoclinic, at 589 nm, least principal value)."], "structure": {"cell": {"a": 8.599, "b": 8.222, "c": 10.83, "beta": 110.64}, "sites": [["Ca", "4e", 0, 0.1496, 0.25], ["H", "8f", 0.0779, 0.1901, 0.0012], ["H", "8f", 0.1567, 0.3394, 0.0945], ["H", "8f", 0.1289, 0.4941, 0.334], ["H", "8f", 0.1257, 0.3974, 0.6498], ["H", "8f", 0.1857, 0.4075, 0.5266], ["H", "8f", 0.2149, 0.1155, 0.6418], ["C", "4e", 0, 0.8064, 0.25], ["O", "4e", 0, 0.6503, 0.25], ["O", "8f", 0.0242, 0.1135, 0.6561], ["O", "8f", 0.1242, 0.2252, 0.094], ["O", "8f", 0.1729, 0.3852, 0.3636], ["O", "8f", 0.2097, 0.4445, 0.618]], "relaxed_in": "r²SCAN+rVV10", "starting_structure": "a measured one from the Crystallography Open Database"}, "ground_state": {"method": "r²SCAN+rVV10", "program": "dft", "energy_above_hull_meV_per_atom": 0, "magnetic_order": "none"}, "notes_on_the_results": {"notes": ["Every transition is moved up by 1.37 eV, which makes the least direct gap 7.01 eV, as in HSE06. That is also its band gap, to within 0.02 eV.", "The transition across r²SCAN+rVV10's least direct gap, at Γ, is weak: its Kane energy 2|p|²/m is 0.01 eV, as a mean over polarisations. That is summed over the 2 transitions within about 0.03 eV of the lowest. The first transition at that point whose mean Kane energy is 1 eV or more lies 1.36 eV higher.", "Direct absorption that is under 1 per μm, but can still matter in a thick piece, begins at the least direct gap of 7.01 eV.", "Some polarisation reaches 1 per μm at 8.01 eV, and at 8.25 eV all of them do, a spread of 0.24 eV. The first polarisation lies at 6° from a and the last nearly perpendicular to the ab plane, 87° apart.", "Up to 14 eV, the mean ε₂, smoothed by 0.1 eV, has peaks of 3.5 at 9.0 eV and 1.8 at 11.5 eV.", "The remaining notes are on the crystal's structure and ground state.", "Its volume ends 7% smaller than in the measured structure from which it began. The calculation leaves out thermal and zero-point expansion."]}, "run_times": {"this_property": ["HSE06 single point with band energies (46 atoms, 18 k-points, bands at 4 k-points): 24 s on 16 vCPUs (AMD EPYC).", "r²SCAN+rVV10 single point with independent-particle optics (46 atoms, 48 k-points, 193 bands, k·p interpolation between the k-points): 26 s on 16 vCPUs (AMD EPYC).", "r²SCAN+rVV10 single point with independent-particle optics (46 atoms, 48 k-points, 1 k-point for the optics, 84 empty bands): 21 s on 16 vCPUs (AMD EPYC).", "Together these used 19 vCPU-minutes."]}}